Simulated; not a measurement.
{"material": "amorphous SiO₂/largely crystalline HfO₂ with an oxide layer of 75% Rb and 25% Ta", "family": "dipole layers between amorphous silica and largely crystalline hafnia", "design": {"dopant": "Ta", "codopant": "Rb", "share": 75}, "added_cations_1e14_per_cm2": {"Rb": 5.44, "Ta": 1.81}, "method": "Learned potentials made this structure. NEP89 quenched the two films, and PET-MAD relaxed them, and then, with every mass set to 25 u, melted the middle of the stack at 5000 K, held it at 3200 K for 4.5 ps, cooled it to 1400 K in 9 ps and then to 100 K, and relaxed it. r²SCAN at 500 eV (PAW, Γ point, dipole correction) then relaxed it for up to 12 steps, towards 0.12 eV/Å. Atoms tagged 0 stayed where the potentials put them, and those tagged 2 moved as one body. The undoped stacks' and crystalline oxides' values were calculated beforehand in the DFT code, with the same PAW files. A threshold shift is the vacuum step of a blank, which is the same stack with a layer of HfO₂, less this stack's.", "check_against_measurements": "This method missed its check: for six elements, differences between mean shifts were 0.32 V off, where 0.25 was allowed and predicting no change gives 0.44. That supports a large change's direction, and not its size. The other quantities are unchecked. No measured shift was compared for Rb.", "limits": "There is no silicon channel, gate metal or fixed charge, and the layer was put at the interface by hand. The potentials have no explicit long-range electrostatics. PET-MAD's energies favour large dipoles more than r²SCAN's do, so it probably exaggerates differences between layers. The slab's free faces can set its gap. The melt's height is fixed by an assumed volume for each oxide, which the added thickness mostly repeats.", "note": "This is one small glass. Its step scatters from glass to glass by 0.6 to 1.2 V, depending on the layer, so only the mean of many is a prediction. A state's shares are as the DFT code divides it among the atoms, and another division would give other shares.", "zero_of_the_shifts": "The blank only adds HfO₂ to HfO₂, which should shift nothing, yet its vacuum step lies 0.26 ± 0.05 V from that of the stack with no layer, for an unknown cause. So the zero of these shifts is unsure by about that much, and those from the blank were mostly more negative than the measured ones.", "threshold_shift_of_all_cells_V": {"mean": -1.514, "standard_error": 0.102, "cells": 122, "mean_from_the_stack_with_no_layer": -1.242}, "r2SCAN": {"vacuum_step_hafnia_less_silica_eV": -0.397, "slab_gap_eV": 3.991, "highest_filled_state_shares": {"O": 0.92, "Si": 0.0, "Hf": 0.06, "Rb": 0.02, "Ta": 0.0}, "lowest_empty_state_shares": {"O": 0.57, "Si": 0.11, "Hf": 0.05, "Rb": 0.17, "Ta": 0.1}, "threshold_shift_V": -1.247, "largest_force_left_eV_per_angstrom": 0.435, "dopants": {"Rb": {"effective_coordination_number": 4.39, "oxygen_bond_angstrom": 2.865, "share_of_its_oxygens_on_Si": 0.43, "share_of_its_oxygens_on_Hf": 0.57}, "Ta": {"effective_coordination_number": 4.42, "oxygen_bond_angstrom": 1.907, "share_of_its_oxygens_on_Si": 0.4, "share_of_its_oxygens_on_Hf": 0.4}}, "Si_O_Si_bridges": 43, "oxygens_on_one_Si": 10, "O_O_bonds": 0}, "structure_from_the_learned_potentials": {"cell_angstrom": [10.5, 10.5, 29.0], "elements": "O Si Si O O Si Si O O Si O O Si O O O O O Si O O O O O O O O O Si O O Si O O O Si Si O O O Si O O O Si O O Si O O Si Si Si O Si O O O O Si O O Si Si Si O Si Si O O O O O O Hf O Hf Hf O O O O Hf Hf O Hf O O O O O O Hf Hf O O Hf Hf O O Hf O O Hf Hf O O O O Hf Hf O O Hf O O Hf O O O O O Hf O O Hf O Hf O Hf O O O O Hf O O O Hf O O O O Hf O Rb Ta O O O Rb Rb O Rb Ta O O Rb Rb O", "tags": "0111010000010110100011110101010100000000111101111010001110010101110110011122112221212211122212112211221222211112112111221212121112222212112211211111111111111111", "positions_angstrom": [[0.079, 10.281, 7.399], [7.269, 3.112, 12.456], [7.264, 5.629, 10.663], [1.076, 3.562, 9.484], [1.404, 2.57, 7.195], [7.094, 3.362, 8.802], [5.028, 10.358, 6.763], [2.867, 2.865, 5.085], [10.083, 4.404, 7.418], [9.795, 4.608, 5.807], [2.537, 8.238, 8.167], [8.584, 2.936, 9.363], [1.362, 2.436, 5.574], [1.797, 1.189, 10.321], [5.106, 0.634, 10.876], [9.0, 10.304, 5.24], [8.221, 6.88, 10.315], [5.268, 10.115, 8.342], [1.043, 3.939, 7.995], [8.203, 4.44, 5.456], [0.75, 9.142, 9.734], [5.934, 6.225, 11.368], [1.916, 4.431, 11.525], [8.573, 9.219, 8.991], [4.459, 1.349, 6.46], [0.117, 2.657, 11.494], [0.972, 0.906, 5.183], [0.962, 10.103, 12.248], [0.024, 10.211, 5.761], [3.668, 5.44, 9.487], [4.045, 9.175, 6.23], [4.956, 2.266, 10.796], [6.815, 3.069, 7.239], [0.403, 8.743, 5.24], [2.076, 5.134, 7.6], [9.358, 0.05, 8.451], [3.682, 5.298, 7.822], [0.218, 3.483, 5.046], [10.279, 6.094, 5.357], [7.656, 1.917, 5.12], [2.459, 5.67, 10.63], [8.116, 1.939, 11.654], [7.809, 4.535, 11.78], [3.457, 2.775, 10.784], [0.621, 7.326, 5.98], [3.962, 8.889, 10.386], [5.694, 2.873, 12.12], [5.183, 9.843, 9.911], [6.398, 8.839, 10.455], [2.228, 7.192, 5.77], [0.894, 10.425, 10.741], [4.264, 2.882, 5.931], [7.805, 0.562, 5.985], [8.265, 0.832, 7.53], [9.328, 2.212, 10.624], [5.864, 2.6, 9.51], [6.944, 4.918, 9.24], [6.435, 10.212, 5.981], [4.238, 3.925, 7.188], [1.112, 8.276, 16.889], [4.31, 6.599, 7.068], [1.287, 6.583, 9.914], [3.308, 7.849, 6.778], [1.741, 2.846, 10.785], [1.141, 7.826, 8.854], [9.846, 0.774, 9.883], [7.058, 3.302, 5.668], [8.098, 8.525, 10.41], [3.094, 6.65, 11.795], [5.545, 3.432, 5.051], [0.199, 7.421, 7.565], [5.812, 0.989, 15.423], [8.8, 0.599, 16.278], [4.557, 9.024, 18.302], [4.233, 3.754, 22.428], [0.352, 3.757, 23.902], [8.393, 0.323, 18.608], [8.612, 7.151, 18.516], [5.649, 5.509, 21.945], [3.119, 5.504, 22.14], [2.793, 0.253, 23.95], [7.178, 1.926, 18.031], [6.897, 2.003, 23.528], [3.38, 7.283, 18.509], [8.37, 5.504, 22.14], [6.898, 9.003, 23.528], [1.942, 8.998, 18.238], [4.435, 1.739, 18.295], [10.155, 9.856, 18.183], [8.042, 7.252, 23.952], [5.602, 3.757, 23.9], [5.646, 2.007, 21.942], [3.302, 0.202, 18.719], [1.648, 9.002, 23.53], [8.303, 3.715, 16.425], [1.737, 3.686, 19.492], [1.648, 5.503, 23.53], [4.235, 7.254, 22.429], [9.751, 7.461, 20.183], [9.831, 2.024, 18.217], [1.648, 2.003, 23.528], [0.352, 0.257, 23.901], [6.946, 0.286, 20.02], [9.485, 3.754, 22.428], [9.484, 7.256, 22.428], [0.351, 7.258, 23.904], [0.397, 2.008, 21.944], [9.677, 0.27, 20.332], [9.763, 3.633, 20.318], [8.477, 3.841, 18.359], [5.831, 5.471, 19.743], [3.12, 9.003, 22.14], [7.542, 8.966, 18.239], [0.671, 5.277, 19.895], [8.043, 0.253, 23.951], [1.804, 0.282, 20.157], [7.358, 1.981, 15.892], [7.354, 5.642, 18.16], [2.793, 7.251, 23.952], [3.119, 2.006, 22.139], [7.588, 2.884, 13.983], [8.37, 9.005, 22.14], [5.988, 8.951, 19.861], [2.794, 3.753, 23.954], [1.797, 6.931, 19.681], [9.484, 0.255, 22.427], [4.472, 0.199, 20.354], [5.732, 2.097, 19.773], [7.011, 3.747, 19.788], [4.233, 0.255, 22.427], [5.601, 0.258, 23.901], [0.399, 5.508, 21.946], [8.37, 2.005, 22.138], [5.601, 7.257, 23.903], [0.57, 9.14, 19.844], [0.398, 9.007, 21.944], [7.034, 7.227, 20.032], [10.165, 7.59, 17.097], [6.898, 5.503, 23.53], [5.648, 9.007, 21.945], [4.549, 5.744, 18.192], [4.594, 3.774, 20.334], [8.044, 3.753, 23.952], [0.66, 2.029, 19.788], [4.496, 7.32, 20.301], [2.966, 0.401, 13.973], [0.277, 0.78, 16.614], [8.764, 9.046, 11.708], [1.731, 1.294, 17.818], [0.769, 1.88, 15.293], [10.13, 4.061, 14.233], [6.994, 10.383, 13.114], [9.883, 5.366, 18.41], [5.897, 8.702, 15.933], [4.692, 7.617, 11.632], [1.03, 9.593, 15.875], [4.952, 8.427, 13.187], [0.2, 7.791, 13.104], [3.112, 3.673, 16.976], [2.315, 7.2, 16.64]]}, "structure_after_r2SCAN": {"cell_angstrom": [10.5, 10.5, 29.0], "elements": "O Si Si O O Si Si O O Si O O Si O O O O O Si O O O O O O O O O Si O O Si O O O Si Si O O O Si O O O Si O O Si O O Si Si Si O Si O O O O Si O O Si Si Si O Si Si O O O O O O Hf O Hf Hf O O O O Hf Hf O Hf O O O O O O Hf Hf O O Hf Hf O O Hf O O Hf Hf O O O O Hf Hf O O Hf O O Hf O O O O O Hf O O Hf O Hf O Hf O O O O Hf O O O Hf O O O O Hf O Rb Ta O O O Rb Rb O Rb Ta O O Rb Rb O", "tags": "0111010000010110100011110101010100000000111101111010001110010101110110011122112221212211122212112211221222211112112111221212121112222212112211211111111111111111", "positions_angstrom": [[0.079, 10.281, 7.399], [7.317, 3.231, 12.506], [7.328, 5.658, 10.658], [1.058, 3.591, 9.484], [1.404, 2.57, 7.195], [7.081, 3.359, 8.82], [5.028, 10.358, 6.763], [2.867, 2.865, 5.085], [10.083, 4.404, 7.418], [9.795, 4.608, 5.807], [2.537, 8.238, 8.167], [8.515, 2.841, 9.46], [1.362, 2.436, 5.574], [1.798, 1.202, 10.017], [5.353, 0.65, 10.86], [9.0, 10.304, 5.24], [8.276, 6.925, 10.345], [5.268, 10.115, 8.342], [1.043, 3.939, 7.995], [8.203, 4.44, 5.456], [0.736, 9.123, 9.726], [5.957, 6.207, 11.312], [2.038, 4.384, 11.455], [8.574, 9.231, 8.999], [4.459, 1.349, 6.46], [0.242, 2.567, 11.478], [0.972, 0.906, 5.183], [1.092, 10.273, 12.144], [0.024, 10.211, 5.761], [3.708, 5.44, 9.471], [4.045, 9.175, 6.23], [5.016, 2.253, 10.802], [6.815, 3.069, 7.239], [0.403, 8.743, 5.24], [2.076, 5.134, 7.6], [9.358, 0.05, 8.451], [3.682, 5.298, 7.822], [0.218, 3.483, 5.046], [10.279, 6.094, 5.357], [7.656, 1.917, 5.12], [2.514, 5.678, 10.63], [8.251, 2.02, 11.866], [7.9, 4.607, 11.787], [3.466, 2.571, 10.927], [0.621, 7.326, 5.98], [3.976, 8.982, 10.457], [5.79, 2.963, 12.023], [5.22, 9.854, 9.918], [6.388, 8.77, 10.39], [2.228, 7.192, 5.77], [0.963, 10.475, 10.617], [4.264, 2.882, 5.931], [7.805, 0.562, 5.985], [8.265, 0.832, 7.53], [9.362, 2.184, 10.708], [5.755, 2.688, 9.44], [7.052, 4.926, 9.232], [6.435, 10.212, 5.981], [4.238, 3.925, 7.188], [-0.315, 8.807, 16.895], [4.31, 6.599, 7.068], [1.326, 6.567, 9.903], [3.308, 7.849, 6.778], [1.794, 2.802, 10.703], [1.149, 7.809, 8.859], [9.841, 0.755, 9.902], [7.058, 3.302, 5.668], [8.091, 8.558, 10.425], [3.145, 6.67, 11.78], [5.545, 3.432, 5.051], [0.199, 7.421, 7.565], [4.618, 1.774, 15.051], [7.47, 1.041, 16.235], [3.149, 9.509, 18.253], [2.81, 4.232, 22.411], [-1.072, 4.235, 23.886], [6.98, 0.79, 18.556], [7.189, 7.635, 18.525], [4.225, 5.987, 21.929], [1.696, 5.982, 22.123], [1.37, 0.731, 23.934], [5.823, 2.396, 17.971], [5.473, 2.481, 23.512], [2.001, 7.732, 18.436], [6.947, 5.982, 22.124], [5.474, 9.481, 23.512], [0.519, 9.437, 18.275], [3.066, 2.139, 18.241], [8.777, 10.352, 18.158], [6.619, 7.731, 23.936], [4.179, 4.235, 23.884], [4.223, 2.485, 21.926], [1.893, 0.653, 18.736], [0.225, 9.48, 23.513], [6.658, 4.368, 16.444], [0.301, 4.149, 19.496], [0.224, 5.981, 23.514], [2.811, 7.732, 22.413], [8.39, 7.914, 20.138], [8.434, 2.531, 18.155], [0.224, 2.481, 23.512], [-1.072, 0.735, 23.885], [5.537, 0.76, 19.976], [8.062, 4.232, 22.412], [8.06, 7.734, 22.412], [-1.072, 7.737, 23.888], [-1.026, 2.486, 21.928], [8.245, 0.762, 20.299], [8.316, 4.102, 20.285], [7.0, 4.305, 18.395], [4.4, 5.95, 19.751], [1.697, 9.481, 22.124], [6.136, 9.437, 18.191], [-0.774, 5.745, 19.863], [6.62, 0.731, 23.934], [0.388, 0.759, 20.184], [6.171, 2.557, 15.773], [5.934, 6.12, 18.257], [1.369, 7.729, 23.936], [1.696, 2.484, 22.123], [7.326, 3.143, 14.072], [6.946, 9.483, 22.124], [4.574, 9.427, 19.84], [1.37, 4.231, 23.937], [0.458, 7.241, 19.556], [8.06, 0.733, 22.411], [3.063, 0.674, 20.342], [4.318, 2.555, 19.752], [5.581, 4.196, 19.818], [2.809, 0.733, 22.411], [4.178, 0.736, 23.884], [-1.025, 5.987, 21.929], [6.946, 2.483, 22.122], [4.178, 7.735, 23.887], [-0.87, 9.678, 19.85], [-1.025, 9.485, 21.928], [5.644, 7.74, 20.055], [8.749, 8.074, 17.049], [5.475, 5.981, 23.513], [4.225, 9.485, 21.929], [3.175, 6.212, 18.145], [3.168, 4.24, 20.29], [6.62, 4.231, 23.936], [-0.763, 2.509, 19.784], [3.081, 7.804, 20.252], [1.88, 1.775, 13.932], [-1.077, 1.338, 16.614], [8.677, 9.149, 11.73], [0.34, 1.77, 17.876], [-0.559, 2.538, 15.394], [8.886, 5.323, 15.37], [7.048, 10.459, 13.395], [8.464, 5.81, 18.326], [4.434, 9.569, 15.753], [4.757, 7.634, 11.62], [-0.336, 10.132, 15.887], [5.091, 8.354, 13.19], [0.181, 8.169, 13.303], [1.762, 4.133, 17.063], [0.88, 7.735, 16.552]]}, "run_times": ["melt and quench of 2 cells with the learned potential PET-MAD, 64 runs (160 atoms): 2,483 to 6,581 s each on 4 vCPUs (AMD EPYC, Intel Xeon).", "r²SCAN relaxation, 122 runs (160 atoms): 119 to 1,539 s each on 16 vCPUs (AMD EPYC, Intel Xeon).", "HSE06 single point, 3 runs (160 atoms): 380 to 467 s each on 16 vCPUs (AMD EPYC)."]}